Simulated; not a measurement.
{"kind": "a ferroelectric domain wall in a random alloy", "material": "Al₀.₅₈₃Sc₀.₄₁₇N", "phase": "wurtzite (P6₃mc), whose non-polar parent has flat hexagonal layers. That phase is assumed, and needn't be the stable one, nor switch in practice", "condition": "on its own relaxed lattice", "wall": "180° wall on (21-30), an IDB* with a kink every 2½ cells, whose step moves those kinks", "method": "Plane-wave PAW DFT at 0 K, with no applied field and no zero-point energy, in the DFT code, whose builds are named with the runs below. The main method is r²SCAN+rVV10, on whose forces the structures were relaxed. The periodic cell has 216 sites and two walls, and is 29 Å long. It holds one random arrangement (number 3), with the guests spread evenly over the planes, and its lattice is the single domain's, relaxed in the host's shape. The wall's energy is the mean of four walls, from two cells in which the domains have changed places, so that the alloy's local preference for either domain cancels. One wall was then put at four places, 1.1 Å apart, which climbing elastic bands join. The learned potential PET-MAD proposed starts and steps. It relaxed 6 shaken copies of each single domain, 11 of each place of the wall and several starting paths for each band, and DFT tried the lowest. A copy of a single domain in which a row had reversed wasn't counted, though in a rich alloy one can be lower. The values in r²SCAN, PBEsol, LDA and HSE06 are single points on the main method's structures, stretched as each one's lattice of the pure host is, which tend to agree better than separate relaxations would. In a rich alloy the pure host's stretch leaves the other methods under stress. The DFT code's energies are on a shifted 2×2×1 k-mesh, at a cutoff of 540 eV (510 in HSE06). Its search for lower electronic states was on for each of those points, which were closed shells, without spin. Each step reverses only two columns, so its barrier goes by the few cations in those, and no mean is given.", "numerical_checks": "One arrangement in a small cell is only a sample. Along one series of AlScN the wall's energy strayed from a smooth trend by up to about 20%. Barriers hold only for the cell that is named, since in AlN eight lone defects' effects on one changed by 100% of their mean size, on average, in a cell of twice the area.", "series": ["The 180° wall on (21-30), an IDB* with a kink every 2½ cells, whose step moves those kinks, in AlN alloyed with Sc, in arrangement 3, changing the share of its Al that is replaced", "The 180° wall on (21-30), an IDB* with a kink every 2½ cells, whose step moves those kinks, in AlN with about 42% of its Al replaced, in arrangement 3, changing the guests"], "lab_check": "No measured barrier or binding energy was found, nor any directly measured wall energy, so those are unchecked. The main method met five of six marks on walls' structure and gap, which were set beforehand. At GaN's (10-10) wall one domain's Ga layers lie 7.5 pm along c from the other's N layers, against a measured 8 ± 1 (7% less), and the wall expands by 4.7 pm, against 0 ± 4, which is the miss (1.7% of the planes' spacing; Labat et al., doi:10.1021/acsnano.5b03857). That plane is lower than (11-20), as is seen. The gap there is unchanged within 0.4%, where luminescence suggests a fall of 0.55% (arXiv:1607.04036). That met its mark only barely, so small changes of a gap shouldn't be trusted. In GaN with 31% Sc, the steps between facing columns are 2% larger for the metals, and 15% smaller for N, than those imaged in a film that its authors modelled at that share (arXiv:2312.08645).", "wall_energy_mJ_per_m2": {"r²SCAN+rVV10": 168, "r²SCAN": 163, "PBEsol": 159, "LDA": 167, "HSE06": 159}, "agreement": "The methods agree on the sign of the wall's energy, and span 5% of the largest value.", "frame": "The wall lies in the xy plane, with the domain A above it and B below, and a step moves it upwards, so that B grows. From the non-polar parent, A's cations are shifted against its anions towards +x, and B's towards −x, and at a 90° wall both towards +z as well. A row is a line of atoms along x.", "steps": [{"band": 1, "cations_in_the_rows_that_reverse": {"Al": 3, "Sc": 1}, "barrier_upwards_and_downwards_eV": {"r²SCAN+rVV10": [0.519, 1.006], "r²SCAN": [0.534, 1.006], "PBEsol": [0.462, 0.88], "LDA": [0.47, 0.902], "HSE06": [0.517, 0.992]}}, {"band": 2, "cations_in_the_rows_that_reverse": {"Al": 2, "Sc": 2}, "barrier_upwards_and_downwards_eV": {"r²SCAN+rVV10": [0.882, 0.431], "r²SCAN": [0.89, 0.447], "PBEsol": [0.76, 0.394], "LDA": [0.787, 0.408], "HSE06": [0.868, 0.433]}}, {"band": 3, "cations_in_the_rows_that_reverse": {"Sc": 2, "Al": 2}, "barrier_upwards_and_downwards_eV": {"r²SCAN+rVV10": [0.524, 0.751], "r²SCAN": [0.539, 0.76], "PBEsol": [0.469, 0.653], "LDA": [0.487, 0.68], "HSE06": [0.522, 0.737]}}], "in_r²SCAN+rVV10": {"lattice_Å": {"a": 3.309, "c": 4.972}, "shift_between_the_domains_as_a_share_of_the_pure_host's": 0.837, "wall's_area_in_the_cell_Å2": 87.1, "pure_host's_wall_energy_mJ_per_m2": 292, "bonds_and_charges": {"about": "An ion's neighbours are the counter-ions within 1.27 times the mean of its three shortest bonds.", "in_a_single_domain": {"Sc": {"ions_by_number_of_neighbours": {"4": 45}, "shortest_mean_longest_bond_Å": [2.0, 2.082, 2.225], "least_and_most_Bader_charge": [1.86, 1.92]}, "N": {"least_and_most_Bader_charge": [-2.5, -1.82]}, "Al": {"ions_by_number_of_neighbours": {"4": 63}, "shortest_mean_longest_bond_Å": [1.85, 1.913, 2.026], "least_and_most_Bader_charge": [2.48, 2.5]}}, "within_2.9_Å_of_the_walls": {"Sc": {"ions_by_number_of_neighbours": {"4": 18, "5": 3}, "shortest_mean_longest_bond_Å": [1.999, 2.104, 2.636], "least_and_most_Bader_charge": [1.86, 1.92]}, "N": {"least_and_most_Bader_charge": [-2.47, -1.81]}, "Al": {"ions_by_number_of_neighbours": {"4": 27}, "shortest_mean_longest_bond_Å": [1.829, 1.911, 2.028], "least_and_most_Bader_charge": [2.48, 2.5]}}}}, "gap_on_the_k-mesh,_which_misses_Γ,_in_a_single_domain_and_with_the_walls_eV": {"r²SCAN+rVV10": [3.82, 3.67], "HSE06": [4.73, 4.56]}, "structure_in_r²SCAN+rVV10": {"about": "The atoms within 2.9 Å of the plane where the domains were joined, in Å.", "cell": [[9.944, 0.0, 0.0], [0.0, 8.755, 0.0], [-0.021, 3.01, 29.319]], "atoms": ["Sc -0.195 2.574 -2.897", "N 7.615 2.676 -2.866", "Al 2.078 4.507 -2.540", "N 0.172 4.573 -2.551", "Al 7.135 4.474 -2.565", "N 5.263 4.399 -2.604", "Al -0.350 8.021 -1.799", "N 2.700 7.953 -1.810", "Al 4.580 8.156 -1.797", "N 7.712 7.987 -1.812", "Sc 2.262 1.170 -1.441", "N 0.051 1.095 -1.411", "Sc 7.193 1.194 -1.462", "N 4.866 1.233 -1.336", "Al -0.412 5.053 -0.827", "N 2.670 5.037 -0.820", "Sc 4.778 5.033 -0.749", "N 7.568 5.129 -0.842", "Al 2.131 6.800 -0.418", "N 0.216 6.784 -0.480", "Al 7.108 6.910 -0.412", "N 5.213 7.010 -0.476", "Al 0.189 1.842 0.342", "N 2.093 1.730 0.510", "Al 5.144 1.836 0.470", "N 7.036 1.733 0.478", "Sc 2.580 3.698 0.781", "N -0.229 3.703 0.538", "Sc 7.509 3.720 0.695", "N 4.788 3.664 0.868", "Sc 0.090 7.522 1.437", "N 2.346 7.447 1.480", "Sc 5.040 7.501 1.507", "N 7.291 7.470 1.432", "Al 2.709 0.602 1.853", "N -0.432 0.743 1.704", "Al 7.645 0.564 1.779", "N 4.584 0.729 1.875", "Sc 0.087 4.347 2.574", "N 2.172 4.366 2.684", "Al 5.194 4.341 2.602", "N 7.128 4.502 2.556", "Al 7.658 6.277 2.885"]}, "run_times": ["r²SCAN+rVV10 relaxation of the unit cell, with starts or steps proposed by the learned potential PET-MAD, and its Berry phases (4 atoms): 26 s on 8 vCPUs (AMD EPYC).", "r²SCAN+rVV10 relaxations and elastic bands of a clean wall in the DFT code, with starts or steps proposed by the learned potential PET-MAD (108 atoms): 710 s on 8 vCPUs (AMD EPYC).", "r²SCAN+rVV10 single points, with a search for lower electronic states (108 atoms): 142 s on 8 vCPUs (AMD EPYC).", "r²SCAN+rVV10 relaxations of the alloy's two single domains, in the DFT code, with starts or steps proposed by the learned potential PET-MAD (216 atoms): 469 s on 16 vCPUs (AMD EPYC).", "r²SCAN+rVV10 relaxations of the alloy with the wall at one place, in the DFT code, with starts or steps proposed by the learned potential PET-MAD, 5 runs (216 atoms): 220 to 640 s each on 16 vCPUs (AMD EPYC, Intel Xeon).", "r²SCAN+rVV10 elastic bands of one step of the wall, in the DFT code, with starts or steps proposed by the learned potential PET-MAD, 3 runs (216 atoms): 1,325 to 2,954 s each on 16 vCPUs (AMD EPYC, Intel Xeon).", "r²SCAN+rVV10 single points, with a search for lower electronic states (216 atoms): 1,540 s on 16 vCPUs (AMD EPYC).", "r²SCAN relaxation of the unit cell, with starts or steps proposed by the learned potential PET-MAD, and its Berry phases (4 atoms): 22 s on 8 vCPUs (AMD EPYC).", "r²SCAN single points, with a search for lower electronic states (216 atoms): 1,585 s on 16 vCPUs (Intel Xeon).", "PBEsol relaxation of the unit cell, with starts or steps proposed by the learned potential PET-MAD, and its Berry phases (4 atoms): 20 s on 8 vCPUs (AMD EPYC).", "PBEsol single points, with a search for lower electronic states (216 atoms): 430 s on 16 vCPUs (AMD EPYC).", "LDA relaxation of the unit cell, with starts or steps proposed by the learned potential PET-MAD, and its Berry phases (4 atoms): 17 s on 8 vCPUs (AMD EPYC).", "LDA single points, with a search for lower electronic states (216 atoms): 276 s on 16 vCPUs (AMD EPYC).", "HSE06 relaxation of the unit cell, with starts or steps proposed by the learned potential PET-MAD (4 atoms): 19 s on 8 vCPUs (AMD EPYC).", "HSE06 single points, with a search for lower electronic states (216 atoms): 25,587 s on 16 vCPUs (Intel Xeon)."]}